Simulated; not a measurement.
{"formula": "CdP4", "space_group": "P2_1/c", "property": "elastic stiffness", "method": {"name": "r²SCAN, from the stresses under strains of about 1% with the atoms relaxed, at 0 K", "program": "dft", "known_error": "In our tests of r²SCAN on semiconductors and insulators without moments, the bulk modulus was typically 6% from the measured one (167 crystals), and the shear modulus 4%, mostly too high (57)."}, "notes": ["The constants are the independent ones, in Voigt's notation, with x along a and y in the plane of a and b.", "The first three moduli are a polycrystal's, as Hill's means of Reuss's and Voigt's bounds, and they give the sound speeds and the Debye temperature. The hydrostatic bulk modulus is a single crystal's, in the limit of zero pressure. The minimum conductivity is Cahill's estimate of what vibrations alone would carry in the same solid fully disordered, at high temperature, and isn't the crystal's.", "An elastically stable crystal can still have unstable vibrations."], "structure": {"cell": {"a": 5.289, "b": 5.176, "c": 7.66, "beta": 99.41}, "sites": [["Cd", "2a", 0, 0, 0], ["P", "4e", 0.2623, 0.2104, 0.7519], ["P", "4e", 0.3995, 0.602, 0.1003]], "relaxed_in": "r²SCAN", "starting_structure": "a measured one from the Crystallography Open Database"}, "values": {"bulk_modulus_GPa": 64.2, "shear_modulus_GPa": 32.4, "young_modulus_GPa": 83.2, "poisson_ratio": 0.28, "elastically_stable": true, "elastic_constants_GPa": {"C11": 96.1, "C12": 46.6, "C13": 40.8, "C22": 104, "C23": 39.6, "C33": 126, "C44": 42.3, "C55": 20.4, "C66": 41.7, "C15": 2.9, "C25": 1.9, "C35": -7.2, "C46": -1.9}, "density_g_per_cm3": 3.79, "hydrostatic_bulk_modulus_GPa": 63.9, "bulk_modulus_bounds_GPa": [63.9, 64.4], "shear_modulus_bounds_GPa": [30.7, 34.1], "universal_anisotropy_index": 0.57, "bulk_over_shear_modulus": 1.98, "young_moduli_along_x_y_z_GPa": [69.7, 77.3, 100], "linear_compressibilities_along_x_y_z_per_TPa": [5.99, 5.29, 4.35], "longitudinal_sound_speed_km_per_s": 5.32, "transverse_sound_speed_km_per_s": 2.92, "mean_sound_speed_km_per_s": 3.26, "debye_temperature_K": 353, "minimum_lattice_thermal_conductivity_W_per_m_K": 0.82}, "measured": ["Measured: density 3.9 g/cm³ (monoclinic)."], "ground_state": {"method": "r²SCAN", "program": "dft", "energy_above_hull_meV_per_atom": 0, "magnetic_order": "none"}, "notes_on_the_results": {"notes": ["The remaining notes are on the crystal's structure and ground state.", "At its size, the gap in r²SCAN is typically 20 to 40% too narrow, by our tests, and can be under half the real one."]}, "run_times": {"this_property": ["r²SCAN relaxation in a fixed cell for the elastic constants, 4 runs (10 atoms, 240 k-points): from 35 s to 60 s (both of those: 4 steps) on 4 vCPUs (Intel Xeon), summing to 3.3 min.", "r²SCAN relaxation in a fixed cell for the elastic constants, 5 runs (10 atoms, 240 k-points): from 12 s (2 steps) to 51 s (5 steps) on 16 vCPUs (AMD EPYC), summing to 2.1 min.", "Together these used 47 vCPU-minutes."]}}